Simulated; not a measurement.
{"material": "amorphous Tb₀.₉Sc₀.₁O₁.₅ on 4H-SiC", "family": "amorphous insulators on GaN and silicon carbide", "design": {"channel": "4H-SiC", "host": "Tb", "guest": "Sc", "share": 0.1, "nitrogen": 0}, "what": "one periodic stack of amorphous Tb₀.₉Sc₀.₁O₁.₅ and 4H-SiC(0001), with two interfaces", "formula": "Sc4Tb34C120H24O69Si120", "method": "Quenched from the melt with the learned potential PET-MAD, and partly relaxed in r²SCAN (our DFT code) with the channel's inner planes held. The barriers use this stack's line-up, HSE06 edges for the channel, and dielectric-dependent PBE0 edges for the vibrating glass. The channel is two mirrored halves, whose backs are capped with hydrogen and face each other across a gap.", "check_against_measurements": {"summary": "Barriers for holes were compared with 18 photoemission values from three groups, mostly of simple oxides on GaN. A change of insulator within one group's values was 0.63 eV off, against 1.03 eV for predicting no change, but among the metal oxides alone it was hardly better than predicting no change. Barriers for electrons failed the same check (1.6 eV off, no better than no change), and oxynitrides, the interface's own dipole and the other properties are unchecked.", "properties": {"barrier for holes": {"bar": "missed, with an error in a change of 0.63 eV, where 0.5 was allowed and predicting no change gives 1.03", "least_change_taken_as_resolved": "0.65 eV"}}, "failed": {"barrier for electrons": "an error in a change of 1.63 eV, against a bar of 0.50 and 1.60 for predicting no change"}}, "known_limit": "Against 12 measured cases on GaN and SiC, ten of this method's conduction edges were within about 0.8 eV, as often high as low. MgO's was about 3 eV too low, and that of an oxide of Al and Ti 1.5 eV too high. So a change in the barrier for electrons between insulators was no better than predicting none. Where our DFT code holds a lanthanide's 4f shell in the core, it uses pslibrary's PAW files with an added f projector. That projector was set by agreement with VASP, so a repeat in VASP isn't wholly independent.", "caveats": ["The learned potential treated Tb as Y. DFT has Tb with its 4f shell in the core, so the edges leave out any 4f levels.", "By our own rule, a cell is partly crystallised if its cations' strongest Bragg peak is over half a perfect crystal's. Glassy ones have 0.15 to 0.4 of it, and some lie between.", "The hybrid's gaps of these glasses can miss those of real films by about 2 eV either way. Silica's is 9.9 eV against a measured 8.9 (Afanas'ev and Stesmans, 2000), and MgO's barriers on GaN are 2.3 eV for holes and 0.1 for electrons, against a measured 1.2 and 2.8 (Supardan and colleagues, 2019)."], "quench_ps": 13.8, "partly_crystallised": false, "strongest_bragg_peak_of_the_cations": 0.441, "barriers_ev": {"electrons": -0.044, "holes": 2.314}, "r2scan_gap_at_one_k_point_ev": 2.467, "largest_force_left_ev_angstrom": 0.054, "structure_from_learned_potential": {"lattice_angstrom": [[9.228, 5.328, 0.0], [-9.228, 5.328, 0.0], [0.0, 0.0, 45.121]], "sites_fractional": [["Si", 0.0032, 0.5096, 0.6078], ["Si", 0.1717, 0.84, 0.6072], ["Si", 0.0062, 0.0071, 0.607], ["Si", 0.1683, 0.3344, 0.606], ["Si", 0.3339, 0.6665, 0.6079], ["Si", 0.3411, 0.1767, 0.6064], ["Si", 0.5033, 0.5046, 0.6078], ["Si", 0.6705, 0.8402, 0.608], ["Si", 0.4999, 0.9993, 0.6088], ["Si", 0.6703, 0.3389, 0.6074], ["Si", 0.8377, 0.6754, 0.6087], ["Si", 0.8304, 0.168, 0.6081], ["C", 0.1699, 0.6719, 0.5936], ["C", 0.3377, 0.0057, 0.5938], ["C", 0.1709, 0.1702, 0.5924], ["C", 0.3353, 0.5016, 0.5933], ["C", 0.5012, 0.835, 0.5939], ["C", 0.5061, 0.3405, 0.5929], ["C", 0.6699, 0.6722, 0.5943], ["C", 0.8377, 0.0055, 0.5939], ["C", 0.6655, 0.1682, 0.5941], ["C", 0.8362, 0.5069, 0.5941], ["C", 0.0035, 0.8383, 0.5937], ["C", 0.9995, 0.3374, 0.5945], ["Si", 0.1672, 0.6675, 0.5517], ["Si", 0.3343, 0.0009, 0.5518], ["Si", 0.1672, 0.167, 0.5511], ["Si", 0.334, 0.5004, 0.5516], ["Si", 0.5001, 0.8336, 0.552], ["Si", 0.5011, 0.3346, 0.5514], ["Si", 0.6672, 0.6675, 0.552], ["Si", 0.8339, 0.0009, 0.5518], ["Si", 0.666, 0.1665, 0.5519], ["Si", 0.8337, 0.5014, 0.5519], ["Si", 0.0002, 0.8339, 0.5517], ["Si", 0.9994, 0.334, 0.552], ["C", 0.1667, 0.5, 0.5377], ["C", 0.3333, 0.8333, 0.5377], ["C", 0.1667, 1.0, 0.5377], ["C", 0.3333, 0.3333, 0.5377], ["C", 0.5, 0.6667, 0.5377], ["C", 0.5, 0.1667, 0.5377], ["C", 0.6667, 0.5, 0.5377], ["C", 0.8333, 0.8333, 0.5377], ["C", 0.6667, 1.0, 0.5377], ["C", 0.8333, 0.3333, 0.5377], ["C", 0.0, 0.6667, 0.5377], ["C", 0.0, 0.1667, 0.5377], ["Si", 0.1667, 0.5, 0.4957], ["Si", 0.3333, 0.8333, 0.4957], ["Si", 0.1667, 1.0, 0.4957], ["Si", 0.3333, 0.3333, 0.4957], ["Si", 0.5, 0.6667, 0.4957], ["Si", 0.5, 0.1667, 0.4957], ["Si", 0.6667, 0.5, 0.4957], ["Si", 0.8333, 0.8333, 0.4957], ["Si", 0.6667, 1.0, 0.4957], ["Si", 0.8333, 0.3333, 0.4957], ["Si", 0.0, 0.6667, 0.4957], ["Si", 0.0, 0.1667, 0.4957], ["C", 0.1667, 0.6667, 0.4818], ["C", 0.3333, 0.0, 0.4818], ["C", 0.1667, 0.1667, 0.4818], ["C", 0.3333, 0.5, 0.4818], ["C", 0.5, 0.8333, 0.4818], ["C", 0.5, 0.3333, 0.4818], ["C", 0.6667, 0.6667, 0.4818], ["C", 0.8333, 0.0, 0.4818], ["C", 0.6667, 0.1667, 0.4818], ["C", 0.8333, 0.5, 0.4818], ["C", 0.0, 0.8333, 0.4818], ["C", 0.0, 0.3333, 0.4818], ["Si", 0.1667, 0.6667, 0.4399], ["Si", 0.3333, 0.0, 0.4399], ["Si", 0.1667, 0.1667, 0.4399], ["Si", 0.3333, 0.5, 0.4399], ["Si", 0.5, 0.8333, 0.4399], ["Si", 0.5, 0.3333, 0.4399], ["Si", 0.6667, 0.6667, 0.4399], ["Si", 0.8333, 0.0, 0.4399], ["Si", 0.6667, 0.1667, 0.4399], ["Si", 0.8333, 0.5, 0.4399], ["Si", 0.0, 0.8333, 0.4399], ["Si", 0.0, 0.3333, 0.4399], ["C", 1.0, 0.5, 0.4261], ["C", 0.1667, 0.8333, 0.4261], ["C", 0.0, 0.0, 0.4261], ["C", 0.1667, 0.3333, 0.4261], ["C", 0.3333, 0.6667, 0.4261], ["C", 0.3333, 0.1667, 0.4261], ["C", 0.5, 0.5, 0.4261], ["C", 0.6667, 0.8333, 0.4261], ["C", 0.5, 1.0, 0.4261], ["C", 0.6667, 0.3333, 0.4261], ["C", 0.8333, 0.6667, 0.4261], ["C", 0.8333, 0.1667, 0.4261], ["Si", 1.0, 0.5, 0.3841], ["Si", 0.1667, 0.8333, 0.3841], ["Si", 0.0, 0.0, 0.3841], ["Si", 0.1667, 0.3333, 0.3841], ["Si", 0.3333, 0.6667, 0.3841], ["Si", 0.3333, 0.1667, 0.3841], ["Si", 0.5, 0.5, 0.3841], ["Si", 0.6667, 0.8333, 0.3841], ["Si", 0.5, 1.0, 0.3841], ["Si", 0.6667, 0.3333, 0.3841], ["Si", 0.8333, 0.6667, 0.3841], ["Si", 0.8333, 0.1667, 0.3841], ["C", 0.1667, 0.6667, 0.3702], ["C", 0.3333, 0.0, 0.3702], ["C", 0.1667, 0.1667, 0.3702], ["C", 0.3333, 0.5, 0.3702], ["C", 0.5, 0.8333, 0.3702], ["C", 0.5, 0.3333, 0.3702], ["C", 0.6667, 0.6667, 0.3702], ["C", 0.8333, 0.0, 0.3702], ["C", 0.6667, 0.1667, 0.3702], ["C", 0.8333, 0.5, 0.3702], ["C", 0.0, 0.8333, 0.3702], ["C", 0.0, 0.3333, 0.3702], ["H", 0.1667, 0.6667, 0.3464], ["H", 0.3333, 0.0, 0.3464], ["H", 0.1667, 0.1667, 0.3464], ["H", 0.3333, 0.5, 0.3464], ["H", 0.5, 0.8333, 0.3464], ["H", 0.5, 0.3333, 0.3464], ["H", 0.6667, 0.6667, 0.3464], ["H", 0.8333, 0.0, 0.3464], ["H", 0.6667, 0.1667, 0.3464], ["H", 0.8333, 0.5, 0.3464], ["H", 0.0, 0.8333, 0.3464], ["H", 0.0, 0.3333, 0.3464], ["Si", 0.9998, 0.5024, 0.0011], ["Si", 0.1645, 0.8341, 0.9997], ["Si", 0.0002, 0.9985, 0.0001], ["Si", 0.1625, 0.3312, 1.0], ["Si", 0.3313, 0.6654, 0.0008], ["Si", 0.3345, 0.1706, 0.0007], ["Si", 0.498, 0.4982, 0.9995], ["Si", 0.6596, 0.8312, 0.9986], ["Si", 0.4964, 0.9999, 0.9994], ["Si", 0.6642, 0.3321, 0.9998], ["Si", 0.8288, 0.6643, 0.9988], ["Si", 0.8275, 0.1613, 0.0004], ["C", 0.1664, 0.6683, 0.0142], ["C", 0.3314, 0.0004, 0.0137], ["C", 0.1645, 0.1664, 0.0141], ["C", 0.331, 0.4978, 0.0137], ["C", 0.4974, 0.8338, 0.0138], ["C", 0.5009, 0.3355, 0.0145], ["C", 0.6637, 0.6668, 0.0128], ["C", 0.8301, 0.9957, 0.0132], ["C", 0.6632, 0.1649, 0.0137], ["C", 0.8311, 0.4998, 0.0137], ["C", 0.9964, 0.8304, 0.0136], ["C", 0.9957, 0.3314, 0.0137], ["Si", 0.1668, 0.6673, 0.0559], ["Si", 0.3331, 0.9999, 0.0556], ["Si", 0.1662, 0.1666, 0.0558], ["Si", 0.3331, 0.4994, 0.0557], ["Si", 0.4998, 0.8337, 0.0557], ["Si", 0.5004, 0.334, 0.0559], ["Si", 0.6663, 0.6669, 0.0553], ["Si", 0.8326, 0.9988, 0.0555], ["Si", 0.6658, 0.1664, 0.0557], ["Si", 0.8328, 0.5001, 0.0557], ["Si", 0.9992, 0.8326, 0.0556], ["Si", 0.9992, 0.3328, 0.0557], ["C", 0.1667, 0.5, 0.0696], ["C", 0.3333, 0.8333, 0.0696], ["C", 0.1667, 1.0, 0.0696], ["C", 0.3333, 0.3333, 0.0696], ["C", 0.5, 0.6667, 0.0696], ["C", 0.5, 0.1667, 0.0696], ["C", 0.6667, 0.5, 0.0696], ["C", 0.8333, 0.8333, 0.0696], ["C", 0.6667, 1.0, 0.0696], ["C", 0.8333, 0.3333, 0.0696], ["C", 0.0, 0.6667, 0.0696], ["C", 0.0, 0.1667, 0.0696], ["Si", 0.1667, 0.5, 0.1116], ["Si", 0.3333, 0.8333, 0.1116], ["Si", 0.1667, 1.0, 0.1116], ["Si", 0.3333, 0.3333, 0.1116], ["Si", 0.5, 0.6667, 0.1116], ["Si", 0.5, 0.1667, 0.1116], ["Si", 0.6667, 0.5, 0.1116], ["Si", 0.8333, 0.8333, 0.1116], ["Si", 0.6667, 1.0, 0.1116], ["Si", 0.8333, 0.3333, 0.1116], ["Si", 0.0, 0.6667, 0.1116], ["Si", 0.0, 0.1667, 0.1116], ["C", 0.1667, 0.6667, 0.1256], ["C", 0.3333, 0.0, 0.1256], ["C", 0.1667, 0.1667, 0.1256], ["C", 0.3333, 0.5, 0.1256], ["C", 0.5, 0.8333, 0.1256], ["C", 0.5, 0.3333, 0.1256], ["C", 0.6667, 0.6667, 0.1256], ["C", 0.8333, 0.0, 0.1256], ["C", 0.6667, 0.1667, 0.1256], ["C", 0.8333, 0.5, 0.1256], ["C", 0.0, 0.8333, 0.1256], ["C", 0.0, 0.3333, 0.1256], ["Si", 0.1667, 0.6667, 0.1674], ["Si", 0.3333, 0.0, 0.1674], ["Si", 0.1667, 0.1667, 0.1674], ["Si", 0.3333, 0.5, 0.1674], ["Si", 0.5, 0.8333, 0.1674], ["Si", 0.5, 0.3333, 0.1674], ["Si", 0.6667, 0.6667, 0.1674], ["Si", 0.8333, 0.0, 0.1674], ["Si", 0.6667, 0.1667, 0.1674], ["Si", 0.8333, 0.5, 0.1674], ["Si", 0.0, 0.8333, 0.1674], ["Si", 0.0, 0.3333, 0.1674], ["C", 1.0, 0.5, 0.1812], ["C", 0.1667, 0.8333, 0.1812], ["C", 0.0, 0.0, 0.1812], ["C", 0.1667, 0.3333, 0.1812], ["C", 0.3333, 0.6667, 0.1812], ["C", 0.3333, 0.1667, 0.1812], ["C", 0.5, 0.5, 0.1812], ["C", 0.6667, 0.8333, 0.1812], ["C", 0.5, 1.0, 0.1812], ["C", 0.6667, 0.3333, 0.1812], ["C", 0.8333, 0.6667, 0.1812], ["C", 0.8333, 0.1667, 0.1812], ["Si", 1.0, 0.5, 0.2232], ["Si", 0.1667, 0.8333, 0.2232], ["Si", 0.0, 0.0, 0.2232], ["Si", 0.1667, 0.3333, 0.2232], ["Si", 0.3333, 0.6667, 0.2232], ["Si", 0.3333, 0.1667, 0.2232], ["Si", 0.5, 0.5, 0.2232], ["Si", 0.6667, 0.8333, 0.2232], ["Si", 0.5, 1.0, 0.2232], ["Si", 0.6667, 0.3333, 0.2232], ["Si", 0.8333, 0.6667, 0.2232], ["Si", 0.8333, 0.1667, 0.2232], ["C", 0.1667, 0.6667, 0.2372], ["C", 0.3333, 0.0, 0.2372], ["C", 0.1667, 0.1667, 0.2372], ["C", 0.3333, 0.5, 0.2372], ["C", 0.5, 0.8333, 0.2372], ["C", 0.5, 0.3333, 0.2372], ["C", 0.6667, 0.6667, 0.2372], ["C", 0.8333, 0.0, 0.2372], ["C", 0.6667, 0.1667, 0.2372], ["C", 0.8333, 0.5, 0.2372], ["C", 0.0, 0.8333, 0.2372], ["C", 0.0, 0.3333, 0.2372], ["H", 0.1667, 0.6667, 0.2609], ["H", 0.3333, 0.0, 0.2609], ["H", 0.1667, 0.1667, 0.2609], ["H", 0.3333, 0.5, 0.2609], ["H", 0.5, 0.8333, 0.2609], ["H", 0.5, 0.3333, 0.2609], ["H", 0.6667, 0.6667, 0.2609], ["H", 0.8333, 0.0, 0.2609], ["H", 0.6667, 0.1667, 0.2609], ["H", 0.8333, 0.5, 0.2609], ["H", 0.0, 0.8333, 0.2609], ["H", 0.0, 0.3333, 0.2609], ["O", 0.0076, 0.9973, 0.9636], ["O", 0.8289, 0.6489, 0.897], ["Tb", 0.6674, 0.9759, 0.865], ["O", 0.1743, 0.4229, 0.6986], ["O", 0.936, 0.164, 0.7843], ["O", 0.0489, 0.5157, 0.7559], ["Tb", 0.1058, 0.6043, 0.8015], ["O", 0.1356, 0.8414, 0.904], ["Tb", 0.1991, 0.0319, 0.9346], ["O", 0.6461, 0.7096, 0.6925], ["O", 0.4424, 0.7892, 0.849], ["O", 0.0906, 0.0083, 0.7896], ["O", 0.6924, 0.2088, 0.7621], ["Tb", 0.4872, 0.7971, 0.6747], ["O", 0.2318, 0.9739, 0.8472], ["O", 0.845, 0.2694, 0.7054], ["O", 0.4984, 0.9893, 0.6456], ["Tb", 0.8528, 0.8712, 0.6773], ["O", 0.6834, 0.7353, 0.7859], ["O", 0.9185, 0.0166, 0.8476], ["O", 0.1569, 0.8367, 0.9633], ["O", 0.2258, 0.3101, 0.8516], ["O", 0.6601, 0.3287, 0.9636], ["Tb", 0.7887, 0.1005, 0.737], ["Tb", 0.3105, 0.547, 0.8624], ["O", 0.2631, 0.1718, 0.7009], ["O", 0.8182, 0.1283, 0.9074], ["O", 0.2475, 0.511, 0.8028], ["O", 0.5079, 0.9707, 0.9003], ["O", 0.2821, 0.7573, 0.7044], ["Tb", 0.0029, 0.8796, 0.8685], ["O", 0.0623, 0.8881, 0.6968], ["Tb", 0.4196, 0.2836, 0.8615], ["Tb", 0.9879, 0.6607, 0.9328], ["Tb", 0.4849, 0.7422, 0.8037], ["O", 0.4957, 0.9975, 0.9624], ["O", 0.8205, 0.6539, 0.9621], ["Tb", 0.6249, 0.667, 0.7396], ["O", 0.0195, 0.0131, 0.6437], ["Sc", 0.4692, 0.8267, 0.9361], ["Tb", 0.2422, 0.4925, 0.7423], ["O", 0.8325, 0.4106, 0.9137], ["O", 0.4469, 0.7119, 0.7532], ["O", 0.296, 0.8266, 0.7911], ["Tb", 0.7866, 0.2191, 0.8051], ["O", 0.1158, 0.609, 0.854], ["Tb", 0.0019, 0.3447, 0.668], ["Tb", 0.8343, 0.9595, 0.9315], ["Tb", 0.8614, 0.9338, 0.8037], ["O", 0.8437, 0.6874, 0.6454], ["Tb", 0.1857, 0.2666, 0.802], ["O", 0.0081, 0.5232, 0.6445], ["O", 0.2308, 0.2816, 0.7556], ["O", 0.6475, 0.4339, 0.854], ["Sc", 0.1959, 0.0303, 0.6662], ["O", 0.8733, 0.9561, 0.7266], ["O", 0.1621, 0.3226, 0.6421], ["O", 0.3369, 0.6649, 0.9645], ["O", 0.3471, 0.1925, 0.6426], ["Tb", 0.1114, 0.042, 0.7374], ["O", 0.8602, 0.4665, 0.8104], ["O", 0.1553, 0.3354, 0.9636], ["O", 0.8315, 0.2447, 0.8537], ["O", 0.3195, 0.0473, 0.7532], ["O", 0.3299, 0.6574, 0.6438], ["Tb", 0.3875, 0.8866, 0.7419], ["O", 0.8186, 0.1483, 0.964], ["Tb", 0.6835, 0.5397, 0.808], ["O", 0.6704, 0.9747, 0.814], ["O", 0.7029, 0.8275, 0.8922], ["Tb", 0.634, 0.4675, 0.9292], ["Tb", 0.8212, 0.4297, 0.7389], ["O", 0.0443, 0.049, 0.9035], ["Tb", 0.08, 0.698, 0.681], ["O", 0.6745, 0.3445, 0.6438], ["Sc", 0.6621, 0.6418, 0.8703], ["Tb", 0.3264, 0.493, 0.9332], ["Tb", 0.6274, 0.1689, 0.9268], ["Tb", 0.4495, 0.2887, 0.7411], ["O", 0.3431, 0.6794, 0.906], ["O", 0.4983, 0.4968, 0.9628], ["O", 0.1366, 0.3975, 0.9028], ["Tb", 0.6779, 0.5109, 0.6752], ["O", 0.5158, 0.584, 0.8353], ["O", 0.6554, 0.4832, 0.7597], ["O", 0.0089, 0.5137, 0.9648], ["O", 0.4445, 0.4734, 0.7194], ["O", 0.4821, 0.2358, 0.9064], ["Sc", 0.2753, 0.0136, 0.8011], ["Tb", 0.8658, 0.466, 0.8635], ["O", 0.6788, 0.8549, 0.6441], ["O", 0.8189, 0.1677, 0.6447], ["Tb", 0.6385, 0.1698, 0.6763], ["O", 0.1776, 0.8526, 0.6436], ["O", 0.8368, 0.7294, 0.8365], ["Tb", 0.2946, 0.8337, 0.8738], ["O", 0.6442, 0.832, 0.9616], ["O", 0.4774, 0.4971, 0.8961], ["O", 0.3841, 0.2322, 0.8101], ["O", 0.5048, 0.5005, 0.6441], ["Tb", 0.3267, 0.3733, 0.6767], ["O", 0.5979, 0.3133, 0.7046], ["Tb", 0.9698, 0.332, 0.9369], ["O", 0.5839, 0.9842, 0.7101], ["O", 0.3404, 0.1811, 0.9652], ["O", 0.8702, 0.5826, 0.7032], ["Tb", 0.0121, 0.2072, 0.8746]]}, "structure_after_r2scan": {"lattice_angstrom": [[9.228, 5.328, 0.0], [-9.228, 5.328, 0.0], [0.0, 0.0, 45.121]], "sites_fractional": [["Si", 0.002, 0.5071, 0.6072], ["Si", 0.1705, 0.8367, 0.6067], ["Si", 0.0058, 0.0046, 0.6068], ["Si", 0.1688, 0.3323, 0.6058], ["Si", 0.3318, 0.6635, 0.6077], ["Si", 0.34, 0.1739, 0.6062], ["Si", 0.5026, 0.502, 0.6075], ["Si", 0.6702, 0.8375, 0.6077], ["Si", 0.4987, 0.9959, 0.6086], ["Si", 0.6692, 0.335, 0.607], ["Si", 0.8366, 0.6719, 0.6082], ["Si", 0.8307, 0.1653, 0.6078], ["C", 0.1688, 0.6695, 0.5933], ["C", 0.3368, 0.0033, 0.5938], ["C", 0.1702, 0.168, 0.5923], ["C", 0.335, 0.4998, 0.5932], ["C", 0.5003, 0.8321, 0.5939], ["C", 0.5051, 0.3378, 0.5928], ["C", 0.6693, 0.6698, 0.5941], ["C", 0.8373, 0.0031, 0.5937], ["C", 0.6651, 0.1652, 0.594], ["C", 0.8348, 0.5038, 0.5938], ["C", 0.0026, 0.8358, 0.5935], ["C", 0.9998, 0.3356, 0.5945], ["Si", 0.167, 0.6671, 0.5515], ["Si", 0.3343, 0.0005, 0.5517], ["Si", 0.1672, 0.1665, 0.5511], ["Si", 0.334, 0.5001, 0.5516], ["Si", 0.4999, 0.8329, 0.552], ["Si", 0.5009, 0.3342, 0.5514], ["Si", 0.667, 0.6671, 0.552], ["Si", 0.834, 0.0005, 0.5517], ["Si", 0.6659, 0.1659, 0.5519], ["Si", 0.8335, 0.5009, 0.5518], ["Si", 0.0001, 0.8335, 0.5516], ["Si", 0.9995, 0.3337, 0.5519], ["C", 0.1667, 0.5, 0.5377], ["C", 0.3333, 0.8333, 0.5377], ["C", 0.1667, 1.0, 0.5377], ["C", 0.3333, 0.3333, 0.5377], ["C", 0.5, 0.6667, 0.5377], ["C", 0.5, 0.1667, 0.5377], ["C", 0.6667, 0.5, 0.5377], ["C", 0.8333, 0.8333, 0.5377], ["C", 0.6667, 1.0, 0.5377], ["C", 0.8333, 0.3333, 0.5377], ["C", 0.0, 0.6667, 0.5377], ["C", 0.0, 0.1667, 0.5377], ["Si", 0.1667, 0.5, 0.4957], ["Si", 0.3333, 0.8333, 0.4957], ["Si", 0.1667, 1.0, 0.4957], ["Si", 0.3333, 0.3333, 0.4957], ["Si", 0.5, 0.6667, 0.4957], ["Si", 0.5, 0.1667, 0.4957], ["Si", 0.6667, 0.5, 0.4957], ["Si", 0.8333, 0.8333, 0.4957], ["Si", 0.6667, 1.0, 0.4957], ["Si", 0.8333, 0.3333, 0.4957], ["Si", 0.0, 0.6667, 0.4957], ["Si", 0.0, 0.1667, 0.4957], ["C", 0.1667, 0.6667, 0.4818], ["C", 0.3333, 0.0, 0.4818], ["C", 0.1667, 0.1667, 0.4818], ["C", 0.3333, 0.5, 0.4818], ["C", 0.5, 0.8333, 0.4818], ["C", 0.5, 0.3333, 0.4818], ["C", 0.6667, 0.6667, 0.4818], ["C", 0.8333, 0.0, 0.4818], ["C", 0.6667, 0.1667, 0.4818], ["C", 0.8333, 0.5, 0.4818], ["C", 0.0, 0.8333, 0.4818], ["C", 0.0, 0.3333, 0.4818], ["Si", 0.1667, 0.6667, 0.4399], ["Si", 0.3333, 0.0, 0.4399], ["Si", 0.1667, 0.1667, 0.4399], ["Si", 0.3333, 0.5, 0.4399], ["Si", 0.5, 0.8333, 0.4399], ["Si", 0.5, 0.3333, 0.4399], ["Si", 0.6667, 0.6667, 0.4399], ["Si", 0.8333, 0.0, 0.4399], ["Si", 0.6667, 0.1667, 0.4399], ["Si", 0.8333, 0.5, 0.4399], ["Si", 0.0, 0.8333, 0.4399], ["Si", 0.0, 0.3333, 0.4399], ["C", 1.0, 0.5, 0.4261], ["C", 0.1667, 0.8333, 0.4261], ["C", 0.0, 0.0, 0.4261], ["C", 0.1667, 0.3333, 0.4261], ["C", 0.3333, 0.6667, 0.4261], ["C", 0.3333, 0.1667, 0.4261], ["C", 0.5, 0.5, 0.4261], ["C", 0.6667, 0.8333, 0.4261], ["C", 0.5, 1.0, 0.4261], ["C", 0.6667, 0.3333, 0.4261], ["C", 0.8333, 0.6667, 0.4261], ["C", 0.8333, 0.1667, 0.4261], ["Si", 1.0, 0.5, 0.3841], ["Si", 0.1667, 0.8333, 0.3841], ["Si", 0.0, 0.0, 0.3841], ["Si", 0.1667, 0.3333, 0.3841], ["Si", 0.3333, 0.6667, 0.3841], ["Si", 0.3333, 0.1667, 0.3841], ["Si", 0.5, 0.5, 0.3841], ["Si", 0.6667, 0.8333, 0.3841], ["Si", 0.5, 1.0, 0.3841], ["Si", 0.6667, 0.3333, 0.3841], ["Si", 0.8333, 0.6667, 0.3841], ["Si", 0.8333, 0.1667, 0.3841], ["C", 0.1667, 0.6667, 0.3702], ["C", 0.3333, 0.0, 0.3702], ["C", 0.1667, 0.1667, 0.3702], ["C", 0.3333, 0.5, 0.3702], ["C", 0.5, 0.8333, 0.3702], ["C", 0.5, 0.3333, 0.3702], ["C", 0.6667, 0.6667, 0.3702], ["C", 0.8333, 0.0, 0.3702], ["C", 0.6667, 0.1667, 0.3702], ["C", 0.8333, 0.5, 0.3702], ["C", 0.0, 0.8333, 0.3702], ["C", 0.0, 0.3333, 0.3702], ["H", 0.1667, 0.6667, 0.3464], ["H", 0.3333, 0.0, 0.3464], ["H", 0.1667, 0.1667, 0.3464], ["H", 0.3333, 0.5, 0.3464], ["H", 0.5, 0.8333, 0.3464], ["H", 0.5, 0.3333, 0.3464], ["H", 0.6667, 0.6667, 0.3464], ["H", 0.8333, 0.0, 0.3464], ["H", 0.6667, 0.1667, 0.3464], ["H", 0.8333, 0.5, 0.3464], ["H", 0.0, 0.8333, 0.3464], ["H", 0.0, 0.3333, 0.3464], ["Si", 0.9993, 0.4994, 0.0012], ["Si", 0.1642, 0.832, 0.9999], ["Si", 0.0017, 0.9976, 0.0], ["Si", 0.1625, 0.3291, 0.0006], ["Si", 0.3303, 0.6627, 0.0012], ["Si", 0.3343, 0.1703, 0.0007], ["Si", 0.4996, 0.4969, 0.9999], ["Si", 0.6592, 0.8293, 0.9989], ["Si", 0.4949, 0.9977, 0.9997], ["Si", 0.6636, 0.3294, 0.0001], ["Si", 0.8294, 0.6634, 0.9988], ["Si", 0.8263, 0.159, 0.0006], ["C", 0.1658, 0.6661, 0.0143], ["C", 0.3307, 0.9994, 0.0136], ["C", 0.1646, 0.165, 0.0144], ["C", 0.3316, 0.4963, 0.0138], ["C", 0.4967, 0.8319, 0.0138], ["C", 0.501, 0.3338, 0.0147], ["C", 0.6645, 0.6659, 0.0129], ["C", 0.8306, 0.9944, 0.013], ["C", 0.6624, 0.1627, 0.0139], ["C", 0.8309, 0.4982, 0.0135], ["C", 0.9965, 0.8291, 0.0136], ["C", 0.9951, 0.3293, 0.0138], ["Si", 0.1666, 0.667, 0.056], ["Si", 0.3329, 0.9998, 0.0556], ["Si", 0.1662, 0.1663, 0.0559], ["Si", 0.3332, 0.499, 0.0558], ["Si", 0.4997, 0.8333, 0.0557], ["Si", 0.5003, 0.3337, 0.056], ["Si", 0.6666, 0.6668, 0.0553], ["Si", 0.8327, 0.9985, 0.0554], ["Si", 0.6656, 0.1659, 0.0558], ["Si", 0.8327, 0.4999, 0.0556], ["Si", 0.9991, 0.8323, 0.0555], ["Si", 0.9989, 0.3323, 0.0558], ["C", 0.1667, 0.5, 0.0696], ["C", 0.3333, 0.8333, 0.0696], ["C", 0.1667, 1.0, 0.0696], ["C", 0.3333, 0.3333, 0.0696], ["C", 0.5, 0.6667, 0.0696], ["C", 0.5, 0.1667, 0.0696], ["C", 0.6667, 0.5, 0.0696], ["C", 0.8333, 0.8333, 0.0696], ["C", 0.6667, 1.0, 0.0696], ["C", 0.8333, 0.3333, 0.0696], ["C", 0.0, 0.6667, 0.0696], ["C", 0.0, 0.1667, 0.0696], ["Si", 0.1667, 0.5, 0.1116], ["Si", 0.3333, 0.8333, 0.1116], ["Si", 0.1667, 1.0, 0.1116], ["Si", 0.3333, 0.3333, 0.1116], ["Si", 0.5, 0.6667, 0.1116], ["Si", 0.5, 0.1667, 0.1116], ["Si", 0.6667, 0.5, 0.1116], ["Si", 0.8333, 0.8333, 0.1116], ["Si", 0.6667, 1.0, 0.1116], ["Si", 0.8333, 0.3333, 0.1116], ["Si", 0.0, 0.6667, 0.1116], ["Si", 0.0, 0.1667, 0.1116], ["C", 0.1667, 0.6667, 0.1256], ["C", 0.3333, 0.0, 0.1256], ["C", 0.1667, 0.1667, 0.1256], ["C", 0.3333, 0.5, 0.1256], ["C", 0.5, 0.8333, 0.1256], ["C", 0.5, 0.3333, 0.1256], ["C", 0.6667, 0.6667, 0.1256], ["C", 0.8333, 0.0, 0.1256], ["C", 0.6667, 0.1667, 0.1256], ["C", 0.8333, 0.5, 0.1256], ["C", 0.0, 0.8333, 0.1256], ["C", 0.0, 0.3333, 0.1256], ["Si", 0.1667, 0.6667, 0.1674], ["Si", 0.3333, 0.0, 0.1674], ["Si", 0.1667, 0.1667, 0.1674], ["Si", 0.3333, 0.5, 0.1674], ["Si", 0.5, 0.8333, 0.1674], ["Si", 0.5, 0.3333, 0.1674], ["Si", 0.6667, 0.6667, 0.1674], ["Si", 0.8333, 0.0, 0.1674], ["Si", 0.6667, 0.1667, 0.1674], ["Si", 0.8333, 0.5, 0.1674], ["Si", 0.0, 0.8333, 0.1674], ["Si", 0.0, 0.3333, 0.1674], ["C", 1.0, 0.5, 0.1812], ["C", 0.1667, 0.8333, 0.1812], ["C", 0.0, 0.0, 0.1812], ["C", 0.1667, 0.3333, 0.1812], ["C", 0.3333, 0.6667, 0.1812], ["C", 0.3333, 0.1667, 0.1812], ["C", 0.5, 0.5, 0.1812], ["C", 0.6667, 0.8333, 0.1812], ["C", 0.5, 1.0, 0.1812], ["C", 0.6667, 0.3333, 0.1812], ["C", 0.8333, 0.6667, 0.1812], ["C", 0.8333, 0.1667, 0.1812], ["Si", 1.0, 0.5, 0.2232], ["Si", 0.1667, 0.8333, 0.2232], ["Si", 0.0, 0.0, 0.2232], ["Si", 0.1667, 0.3333, 0.2232], ["Si", 0.3333, 0.6667, 0.2232], ["Si", 0.3333, 0.1667, 0.2232], ["Si", 0.5, 0.5, 0.2232], ["Si", 0.6667, 0.8333, 0.2232], ["Si", 0.5, 1.0, 0.2232], ["Si", 0.6667, 0.3333, 0.2232], ["Si", 0.8333, 0.6667, 0.2232], ["Si", 0.8333, 0.1667, 0.2232], ["C", 0.1667, 0.6667, 0.2372], ["C", 0.3333, 0.0, 0.2372], ["C", 0.1667, 0.1667, 0.2372], ["C", 0.3333, 0.5, 0.2372], ["C", 0.5, 0.8333, 0.2372], ["C", 0.5, 0.3333, 0.2372], ["C", 0.6667, 0.6667, 0.2372], ["C", 0.8333, 0.0, 0.2372], ["C", 0.6667, 0.1667, 0.2372], ["C", 0.8333, 0.5, 0.2372], ["C", 0.0, 0.8333, 0.2372], ["C", 0.0, 0.3333, 0.2372], ["H", 0.1667, 0.6667, 0.2609], ["H", 0.3333, 0.0, 0.2609], ["H", 0.1667, 0.1667, 0.2609], ["H", 0.3333, 0.5, 0.2609], ["H", 0.5, 0.8333, 0.2609], ["H", 0.5, 0.3333, 0.2609], ["H", 0.6667, 0.6667, 0.2609], ["H", 0.8333, 0.0, 0.2609], ["H", 0.6667, 0.1667, 0.2609], ["H", 0.8333, 0.5, 0.2609], ["H", 0.0, 0.8333, 0.2609], ["H", 0.0, 0.3333, 0.2609], ["O", 0.0133, 0.9969, 0.9636], ["O", 0.8331, 0.6354, 0.896], ["Tb", 0.6712, 0.962, 0.8655], ["O", 0.1789, 0.4182, 0.6985], ["O", 0.9386, 0.1511, 0.7841], ["O", 0.0499, 0.5039, 0.7555], ["Tb", 0.1078, 0.5905, 0.8012], ["O", 0.1405, 0.8298, 0.9039], ["Tb", 0.2079, 0.0272, 0.9345], ["O", 0.6418, 0.6945, 0.6912], ["O", 0.4495, 0.7739, 0.8499], ["O", 0.0926, 0.9913, 0.7894], ["O", 0.6855, 0.1862, 0.7616], ["Tb", 0.4878, 0.7837, 0.6743], ["O", 0.2374, 0.9666, 0.8472], ["O", 0.8494, 0.2569, 0.7053], ["O", 0.4957, 0.9818, 0.6453], ["Tb", 0.8511, 0.8602, 0.6764], ["O", 0.6806, 0.7151, 0.7865], ["O", 0.9209, 0.0026, 0.847], ["O", 0.1585, 0.8321, 0.9635], ["O", 0.2263, 0.2958, 0.8514], ["O", 0.6594, 0.3222, 0.9639], ["Tb", 0.793, 0.0874, 0.7367], ["Tb", 0.3139, 0.5334, 0.8639], ["O", 0.2652, 0.1602, 0.701], ["O", 0.8202, 0.1125, 0.9077], ["O", 0.2481, 0.4946, 0.8009], ["O", 0.511, 0.9587, 0.9004], ["O", 0.2893, 0.7562, 0.7046], ["Tb", 0.0039, 0.8645, 0.8686], ["O", 0.0623, 0.8782, 0.6961], ["Tb", 0.4176, 0.2671, 0.8617], ["Tb", 0.9897, 0.6528, 0.9333], ["Tb", 0.4851, 0.7235, 0.804], ["O", 0.4908, 0.9921, 0.9626], ["O", 0.8231, 0.655, 0.9617], ["Tb", 0.6328, 0.6587, 0.739], ["O", 0.0203, 0.0093, 0.6437], ["Sc", 0.4654, 0.8195, 0.9374], ["Tb", 0.2474, 0.4811, 0.7429], ["O", 0.8298, 0.396, 0.9139], ["O", 0.4531, 0.7017, 0.7529], ["O", 0.3004, 0.8141, 0.7917], ["Tb", 0.7862, 0.2021, 0.805], ["O", 0.1214, 0.5965, 0.8538], ["Tb", 0.0061, 0.3437, 0.6672], ["Tb", 0.8348, 0.9426, 0.932], ["Tb", 0.8617, 0.9159, 0.8032], ["O", 0.8419, 0.6815, 0.6451], ["Tb", 0.1837, 0.2481, 0.8019], ["O", 0.0049, 0.5192, 0.6439], ["O", 0.2303, 0.2651, 0.755], ["O", 0.648, 0.4154, 0.8545], ["Sc", 0.1961, 0.022, 0.6655], ["O", 0.8658, 0.9285, 0.7281], ["O", 0.165, 0.3197, 0.6419], ["O", 0.3335, 0.6583, 0.9648], ["O", 0.345, 0.1876, 0.6425], ["Tb", 0.1128, 0.0253, 0.7373], ["O", 0.8612, 0.4503, 0.8106], ["O", 0.1553, 0.3306, 0.9643], ["O", 0.8322, 0.2286, 0.8539], ["O", 0.32, 0.0324, 0.7534], ["O", 0.322, 0.6515, 0.6436], ["Tb", 0.4004, 0.8807, 0.7422], ["O", 0.8136, 0.1431, 0.9642], ["Tb", 0.6801, 0.5189, 0.8081], ["O", 0.6711, 0.9586, 0.8135], ["O", 0.7128, 0.8127, 0.8912], ["Tb", 0.6331, 0.4558, 0.9296], ["Tb", 0.8216, 0.4151, 0.7382], ["O", 0.0464, 0.0355, 0.9032], ["Tb", 0.0865, 0.6917, 0.6807], ["O", 0.6732, 0.3364, 0.6434], ["Sc", 0.6645, 0.6253, 0.8698], ["Tb", 0.3286, 0.4848, 0.9345], ["Tb", 0.6311, 0.1592, 0.9275], ["Tb", 0.4514, 0.2756, 0.7412], ["O", 0.3461, 0.6695, 0.9067], ["O", 0.5052, 0.4968, 0.9632], ["O", 0.1407, 0.3857, 0.9029], ["Tb", 0.679, 0.5009, 0.6747], ["O", 0.5139, 0.5623, 0.8354], ["O", 0.6592, 0.4707, 0.7591], ["O", 0.0079, 0.5053, 0.9649], ["O", 0.4467, 0.4624, 0.7199], ["O", 0.4765, 0.2197, 0.9072], ["Sc", 0.2791, 0.0003, 0.8008], ["Tb", 0.8689, 0.4526, 0.8638], ["O", 0.6797, 0.8508, 0.6438], ["O", 0.8211, 0.1632, 0.6444], ["Tb", 0.6426, 0.1593, 0.6753], ["O", 0.1764, 0.8466, 0.6432], ["O", 0.8362, 0.7126, 0.8359], ["Tb", 0.2985, 0.8223, 0.8735], ["O", 0.6417, 0.8276, 0.9618], ["O", 0.4767, 0.4833, 0.8958], ["O", 0.3888, 0.22, 0.809], ["O", 0.5043, 0.4976, 0.6438], ["Tb", 0.3291, 0.3638, 0.6764], ["O", 0.6007, 0.3017, 0.7044], ["Tb", 0.9721, 0.3221, 0.9374], ["O", 0.592, 0.9724, 0.7093], ["O", 0.3407, 0.1848, 0.9653], ["O", 0.8731, 0.5719, 0.7028], ["Tb", 0.0133, 0.1927, 0.8749]]}, "definitions": "The barrier for holes is the channel's valence edge less the insulator's, and that for electrons is the insulator's conduction edge less the channel's. By our own rule, the glass's valence edge passes over one filled level for every 20 anions, which in oxides usually puts it 0.2 to 0.7 eV under the highest, and with nitrogen can put it further. Its conduction edge passes over up to as many empty levels that are spread over fewer than ten atoms.", "run_times": ["r²SCAN and HSE06 on the channel's crystal in our DFT code (8 atoms): 8 s on 16 vCPUs (Intel Xeon).", "melt, quench and vibrations of the glass with PET-MAD, 6 runs (100 atoms): 1,042 to 1,573 s each on 4 vCPUs (AMD EPYC, Intel Xeon).", "r²SCAN relaxation of the glass in our DFT code, 6 runs (100 atoms): 205 to 774 s each on 16 vCPUs (Intel Xeon).", "levels of the glass in our DFT code, once with HSE06 and twice with dielectric-dependent PBE0, 6 runs (100 atoms): 378 to 716 s each on 16 vCPUs (Intel Xeon).", "melt and quench of the insulator on the channel with PET-MAD, 10 runs (275 atoms): 1,045 to 3,206 s each on 16 vCPUs (AMD EPYC, Intel Xeon).", "r²SCAN relaxation of the stack in our DFT code, 10 runs (371 atoms): 360 to 822 s each on 16 vCPUs (Intel Xeon)."]}